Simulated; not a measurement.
{"formula": "Rb2Sr(SeO4)2", "space_group": "R-3m", "property": "electric field gradients and quadrupole couplings", "method": {"name": "r²SCAN", "program": "dft", "known_error": "In our tests on 74 crystals, 83 quadrupole couplings of various elements lay typically 10% from the measured ones, and within 25% four times in five, though small ones can be far off."}, "notes": ["The gradients are for atoms at rest. Vzz is the tensor's principal value of largest size. A coupling is the size of eQVzz/h, for the isotope's tabulated quadrupole moment Q (Stone, IAEA, INDC(NDS)-0833, 2021). A site's number counts its element's sites in the structure's order.", "The remaining notes are on the crystal's structure and ground state.", "The gap in r²SCAN is typically 20 to 30% too narrow, by our tests."], "structure": {"cell": {"a": 5.756, "c": 22.013}, "sites": [["Rb", "6c", 0, 0, 0.1985], ["Sr", "3a", 0, 0, 0], ["Se", "6c", 0, 0, 0.3974], ["O", "6c", 0, 0, 0.323], ["O", "18h", 0.1564, 0.8436, 0.5778]], "relaxed_in": "r²SCAN", "starting_structure": "a calculated one from the Materials Cloud three-dimensional crystals database, as copied in the data set Massive Atomic Diversity"}, "values": {"sites": {"Rb": {"Vzz_1e21_V_per_m2": -3.17, "asymmetry": 0.0, "Vzz_axis": "along c (towards a neighbouring O)", "isotope": "87Rb", "quadrupole_coupling_size_MHz": 10.2, "highest_NQR_line_MHz": 5.12}, "Sr": {"Vzz_1e21_V_per_m2": -8.07, "asymmetry": 0.0, "isotope": "87Sr", "quadrupole_coupling_size_MHz": 59.5, "highest_NQR_line_MHz": 9.92}, "Se": {"Vzz_1e21_V_per_m2": -1.0, "asymmetry": 0.0}, "O1": {"Vzz_1e21_V_per_m2": 16.6, "asymmetry": 0.0, "isotope": "17O", "quadrupole_coupling_size_MHz": 10.3, "highest_NQR_line_MHz": 3.08}, "O2": {"Vzz_1e21_V_per_m2": 16.8, "asymmetry": 0.06, "isotope": "17O", "quadrupole_coupling_size_MHz": 10.4, "highest_NQR_line_MHz": 3.12}}}, "ground_state": {"method": "r²SCAN", "program": "dft", "energy_above_hull_meV_per_atom": 0, "magnetic_order": "none"}, "run_times": {"this_property": ["r²SCAN single point with electric field gradients (13 atoms, 196 k-points): 9 s on 4 vCPUs (AMD EPYC)."]}}